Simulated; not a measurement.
{"formula": "CuMgCr4Se8", "space_group": "F-43m", "property": "plasma frequency and Fermi velocity", "method": {"name": "r²SCAN", "program": "The DFT code and BoltzTraP2 26.3.1", "known_error": "In our tests on 28 metals, its plasma frequencies missed the measured ones by 13% in the median and were mostly too high, most of all in the magnets Fe and FeSn, at 1.7 and 2.6 times the measured."}, "notes": ["BoltzTraP2 interpolated the bands from 35 irreducible k-points. The sums over the Fermi surface are at 300 K, without spin–orbit coupling. The plasma frequency is Drude's, unscreened. All electrons are taken to have one mean free path λ, which isn't calculated. Correlations that make electrons heavier are left out.", "These are the figures of the magnetic order that is given, and can change much with that order.", "The remaining notes are on the crystal's structure and ground state.", "Without a U, r²SCAN can turn an insulating sulfide or selenide with moments into a metal, as r²SCAN did GaV₄S₈ in our tests, though most such metals had no gap in HSE06 either.", "r²SCAN can give a metal moments that are too large, or that the real one lacks, and can choose the wrong order."], "values": {"plasma_frequency_eV": 1.6, "rms_fermi_velocity_1e5_m_per_s": 2.35, "resistivity_times_mean_free_path_1e-16_ohm_m2": 46.5, "spin_polarisation_of_current_percent": 62}, "structure": {"cell": {"a": 10.555}, "sites": [["Cu", "4a", 0, 0, 0], ["Mg", "4c", 0.25, 0.25, 0.25], ["Cr", "16e", 0.6263, 0.6263, 0.6263], ["Se", "16e", 0.3872, 0.3872, 0.3872], ["Se", "16e", 0.8674, 0.8674, 0.8674]], "relaxed_in": "r²SCAN", "starting_structure": "a calculated one, made by putting other elements into a structure from the Materials Project or the Crystallography Open Database and relaxing it with the learned potential PET-OMat"}, "ground_state": {"method": "r²SCAN", "program": "dft", "energy_above_hull_meV_per_atom": 16, "magnetic_order": "ferromagnetic"}, "notes_on_the_results": {"notes": ["The mean plasma frequency is 1.45 eV for the majority spin and 0.70 eV for the minority spin, which add in squares. In these sums the two spins have 0.31 and 0.06 states per eV and atom, with root-mean-square velocities of 2.32 and 2.48 × 10⁵ m/s. With one relaxation time, the current's spin polarisation is 62%, in favour of the majority spin.", "The remaining notes are on the crystal's structure and ground state.", "The ground state's Fermi level lies about 0.3 eV below a gap of about 0.8 eV, with 1 hole between them for every 14 atoms."]}, "run_times": {"this_property": ["r²SCAN single point with band energies, 3 runs (14 atoms, 8×8×8 k-mesh, spin-polarised): from 34 s (bands at 35 k-points) to 2.1 min (bands at 320 k-points) on 16 vCPUs (AMD EPYC), summing to 3.4 min.", "BoltzTraP2, band interpolation and Boltzmann transport, 2 runs (14 atoms, 7 bands): 4 s (20 irreducible k-points) and 4 s (35 irreducible k-points) on 4 vCPUs (Intel Xeon).", "Together these used 54 vCPU-minutes."]}}